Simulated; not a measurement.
{"material": "Cu₆Sn₅ with Ag on 2 of 12 Cu sites and Zn on 4 of 10 Sn sites", "family": "alloyed compounds of solder joints and wire bonds", "design": {"compound": "Cu6Sn5", "pad_additive": "Ag", "pad_percent": 20, "solder_additive": "Zn", "solder_percent": 40}, "formula": "Cu5AgSn3Zn2", "started_from": "a measured structure of the plain compound (Larsson et al., Acta Crystallographica B, 1994; Crystallography Open Database 2101211)", "space_group_of_that_start": "C2/c", "method": "r²SCAN, at 0 K, with the cell and atoms relaxed and without spin–orbit coupling", "check_against_measurements": {"summary": "For plain compounds the change of volume passed its check against diffraction, where differences between two missed by 1.6 percentage points (root mean square, 106 crystals), or 2.1 for those of Fe and Co (19). So did an additive's effect on it in alloys without Fe or Co, missing by 0.8 in 10 series. The heat was compared with calorimetry on 52 crystals, and on 11 additions, whose effects it missed by 3.7 kJ for each mole of atoms, against a bar of 2.5, and the energy above rivals is unchecked.", "properties": {"change of volume": {"bar": "missed, with an error in an additive's effect of 1.01 percentage points in alloys with Fe or Co, the only ones that missed, against a bar of 1 and 1.7 for predicting no change", "least_change_taken_as_resolved": "2.2 percentage points"}, "heat of reaction": {"bar": "missed, with an error in a change of 11 kJ for each mole of atoms, against a bar of 8 and 27 for predicting no change", "least_change_taken_as_resolved": "11.1 kJ/mol of atoms"}}}, "warnings": "The compound is in the lowest of the ordered structures that were tried, which isn't always the one that is known, and it may form only when hot or under pressure. Most measured compounds of Cu, Ni, Fe and Co give out more heat than is calculated, so a positive heat needn't mean that one doesn't form. The rivals are the elements and a list of binary compounds, calculated in the same way, with no solid solutions or ternary compounds. Phonons aren't tested.", "volume_change_on_forming_from_the_solid_elements_percent": -0.88, "heat_of_formation_kJ_per_mole_of_atoms": 0.16, "energy_above_its_rivals_kJ_per_mole_of_atoms": 6.68, "rivals_lowest_mixture_by_shares_of_the_atoms": {"Ag": 0.091, "CuSn": 0.545, "CuZn": 0.364}, "largest_move_of_an_atom_on_relaxing_angstrom": 0.53, "largest_strain_of_the_cells_shape_percent": 2.6, "passes_the_test_of_stability": false, "test_of_stability": "On relaxing, no atom moves by over 0.6 Å and the cell's shape strains by at most 12%. The crystal also lies at most 5 kJ for each mole of atoms above its rivals, or, if the compound without additives already lies above its own rivals, at most 5 kJ more than that.", "volume_cubic_angstrom_per_atom": 16.764, "density_g_per_cm3": 8.217, "structure_before_relaxing": {"cell_angstrom": [[6.4807, 0.0, 0.0], [2.5447, 5.9602, 0.0], [1.2326, 0.814, 9.5309]], "symbols": ["Ag", "Cu", "Cu", "Cu", "Ag", "Cu", "Cu", "Cu", "Cu", "Cu", "Cu", "Cu", "Zn", "Sn", "Sn", "Zn", "Zn", "Zn", "Sn", "Sn", "Sn", "Sn"], "fractional_positions": [[0.0, 0.0, 0.0], [-0.0, 0.0, 0.5], [0.1667, 0.8333, 0.25], [0.8333, 0.1667, 0.75], [0.3862, 0.4138, 0.2], [0.6138, 0.5862, 0.8], [0.5862, 0.6138, 0.3], [0.4138, 0.3862, 0.7], [0.811, 0.7972, 0.8917], [0.189, 0.2028, 0.1083], [0.2028, 0.189, 0.6083], [0.7972, 0.811, 0.3917], [0.8057, 0.1943, 0.25], [0.1943, 0.8057, 0.75], [0.2389, 0.5445, 0.4666], [0.7611, 0.4555, 0.5334], [0.4555, 0.7611, 0.0334], [0.5445, 0.2389, 0.9666], [0.9551, 0.6217, 0.1442], [0.0449, 0.3783, 0.8558], [0.3783, 0.0449, 0.3558], [0.6217, 0.9551, 0.6442]]}, "structure_after_relaxing": {"cell_angstrom": [[6.4813, 0.0803, 0.1396], [2.6188, 6.0285, 0.076], [1.4453, 0.8704, 9.524]], "symbols": ["Ag", "Cu", "Cu", "Cu", "Ag", "Cu", "Cu", "Cu", "Cu", "Cu", "Cu", "Cu", "Zn", "Sn", "Sn", "Zn", "Zn", "Zn", "Sn", "Sn", "Sn", "Sn"], "fractional_positions": [[-0.06324, 0.0323, 0.02188], [0.0011, 0.00466, 0.50089], [0.16047, 0.84943, 0.24887], [0.83462, 0.16792, 0.74431], [0.43769, 0.42067, 0.15664], [0.60579, 0.56183, 0.82711], [0.58142, 0.61782, 0.31476], [0.43306, 0.37557, 0.69114], [0.80138, 0.79457, 0.89155], [0.19275, 0.19748, 0.10812], [0.19565, 0.19502, 0.60164], [0.81088, 0.80123, 0.3974], [0.82093, 0.21023, 0.28363], [0.20034, 0.79725, 0.74806], [0.2319, 0.55477, 0.46648], [0.78088, 0.43707, 0.52921], [0.44621, 0.80919, 0.03594], [0.51944, 0.19623, 0.93521], [0.94099, 0.61788, 0.14937], [0.05213, 0.36979, 0.85328], [0.38588, 0.05805, 0.34535], [0.62973, 0.93103, 0.64916]]}, "additives_sites": "One ordered arrangement, the lowest that the learned potential PET-MAD found on relaxing candidates. It also gave the starting volume.", "run_times": ["search of arrangements with the learned potential PET-MAD (22 atoms): 114 s on 16 vCPUs (AMD EPYC).", "r²SCAN relaxation of the cell, 2 runs (22 atoms): 597 to 4,113 s each on 16 vCPUs (AMD EPYC, Intel Xeon).", "r²SCAN bands in the DFT code (22 atoms): 147 s on 16 vCPUs (AMD EPYC)."]}